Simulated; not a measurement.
{"formula": "Sc2ZrZn3", "space_group": "P4/mmm", "property": "orbital make-up of the electronic states", "method": {"name": "r²SCAN, with Löwdin's projections of the states", "program": "our DFT code", "known_error": "In our tests on 61 crystals, our DFT code and VASP agreed within 0.05 eV on a centre and 1 point on a share nine times in ten, but another choice of orbitals often changes a share by 10 to 60% of itself, and typically moves a centre by 0.1 eV, or by 0.3 for an early metal's d and 0.7 for a metal's p."}, "notes": ["Our DFT code projects the states on free atoms' orbitals, made orthogonal by Löwdin's method, and our own script averages over energy, so counts and shares are approximate.", "A shell's centre is the mean energy of the middle 80% of its filled states, over all its element's atoms, and its marks are the means around their 10% and 90% points. Its count includes its share of the bonds, so a formally empty shell has one too.", "In our tests against measurement (in arXiv:1505.05245 and arXiv:2007.11150), r²SCAN put the d states of Zn and Cd 1.6 to 3.2 eV too high.", "Energies are from the Fermi level, and states are counted down to −17 eV. A shell may have gaps between its marks, so its centre is a mean and needn't be a level. Weight in a distant band can pull a mark far out, and the centre too.", "Densities of states are of both spins, and are converged to about 5%, except beside narrow peaks and in dips. Those at the Fermi level are averaged over about 0.1 eV, so beside a steep edge they take in its tail.", "The rest of the states lies in shells that aren't named, such as most elements' outer s, or in no orbital, as between the atoms. Most metals' empty p shells aren't projected on, so their neighbours' counts and shares take in part of that weight.", "The d shell of Sc is wide enough to take in part of the neighbours' states, so its weight in the filled states and at the Fermi level can be too high."], "caution": "The crystal's structure or ground state is in some doubt; see the notes after the results.", "structure": {"cell": {"a": 3.322, "c": 10.01}, "sites": [["Sc", "2g", 0, 0, 0.3333], ["Zr", "1a", 0, 0, 0], ["Zn", "1d", 0.5, 0.5, 0.5], ["Zn", "2h", 0.5, 0.5, 0.1688]], "relaxed_in": "r²SCAN", "starting_structure": "a calculated one from the Alexandria database"}, "values": {"filled_shells": {"Sc 3d": {"electrons_per_atom": 2.1, "centre_eV": -1.57, "lower_mark_eV": -4.7, "upper_mark_eV": -0.2}, "Zr 4d": {"electrons_per_atom": 3.6, "centre_eV": -1.63, "lower_mark_eV": -4.8, "upper_mark_eV": -0.3}, "Zn 3d": {"electrons_per_atom": 9.9, "centre_eV": -7.23, "lower_mark_eV": -7.4, "upper_mark_eV": -7.1}}, "states_at_the_fermi_level_per_eV_per_atom": 0.64, "mean_states_per_eV_per_atom_in_ranges_from_the_fermi_level": {"−1.5 to 0 eV": 0.72, "−0.3 to 0 eV": 0.69, "0 to 0.3 eV": 0.72, "0 to 1.5 eV": 0.73}, "shares_at_the_fermi_level_percent": {"Sc 3d": 54, "Zr 4d": 26, "Zn 3d": 1, "the rest": 18}, "states_at_the_fermi_level_per_eV_per_atom_of_its_element": {"Sc 3d": 1.05, "Zr 4d": 1.01, "Zn 3d": 0.015}}, "ground_state": {"method": "r²SCAN", "program": "our DFT code", "energy_above_hull_meV_per_atom": 7, "magnetic_order": "ferromagnetic"}, "notes_on_the_results": {"notes": ["Within 1.5 eV of the Fermi level the density of states, per eV and atom and averaged over about 0.1 eV, is highest (1.08) at +1.25 eV. Within 1.5 eV of the Fermi level it is lowest (0.35) at +0.60 eV.", "The remaining notes are on the crystal's structure and ground state.", "DFT often gives a metal weak moments that the real one lacks, so this one's may not be real."]}, "run_times": {"this_property": ["Our DFT code, r²SCAN single point with density of states (6 atoms, 484 k-points, 2,800-point k-mesh for the density of states, spin-polarised): 21 s on 16 vCPUs (AMD EPYC)."]}}